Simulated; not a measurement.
{"formula": "HfO2", "crystal": "monoclinic HfO2", "space_group": "P2_1/c", "property": "how much a point defect lowers the lattice thermal conductivity", "of": {"defect": "As on O's site", "site": "4e (0.4295, 0.1655, 0.6568)", "charge": 5, "unpaired_electrons": 0, "guest's_distance_from_that_site_in_r²SCAN_Å": 1.87, "masses_amu": {"As": 74.9, "O": 16.0}, "1e20_per_cm3_as_percent_of_the_atoms": 0.11}, "series": ["Defects on O's site in monoclinic HfO2, at a charge of +5, as scatterers of heat", "As on O's site in monoclinic HfO2, at each charge, as a scatterer of heat", "As on O's site in different crystals, at a charge of +5, as a scatterer of heat"], "method": {"programs": "VASP 6.6.1 for the forces, phono3py 4.13 for three-phonon scattering and the Boltzmann equation, FourPhonon 1.3 for four-phonon scattering, and our own scripts for the sum over the three lowest branches, isotope scattering (by Tamura's formula), relaxations, force constants and T-matrix", "steps": ["The defect's spin and starting structure were taken from a separate search of ours in VASP, among several structures. By that search's energies in r²SCAN, set against HSE06's band edges, this is its stable charge for Fermi levels from 0.9 to 1.84 eV above the valence-band top, in a gap of 5.68 eV.", "It was relaxed in r²SCAN in supercells of 72 and 144 sites, and from r²SCAN's structure in HSE06 and in PBEsol in 72, each at that method's own lattice constants, in a uniform background charge. Its distances and stretching constants are given for the large supercell in r²SCAN, and for the small one in the other two.", "In each of those, force constants were calculated for the guest and its first neighbours, and for any far-moved or spin-bearing atoms and their neighbours, by moves of ±0.02 Å, with symmetry used for equivalent atoms. In r²SCAN's small supercell that was done for the nearest 29 atoms, out to about the second neighbours, and every method takes the outer ones' part from there. In r²SCAN's large supercell it was also done for 5 atoms at the ends of the bonds beyond those that the strain weakens most, and every method takes their part from there. HSE06 and PBEsol take the change from the small supercell to the large one from r²SCAN. Further out, to about 9 Å, the change in the force constants comes from the defect's strain and the pure crystal's third-order constants.", "Each phonon's rate of scattering is the T-matrix's, which holds to all orders for one defect in an endless crystal (after Mingo and others, 2010). It's averaged over the defect's orientations, multiplied by the concentration, and added to the phonon's other rates. A rate that is given for a frequency is a weighted mean over the phonons within about 12% of it, each scaled to it as the fourth power (or within about 20% and as the square, for the pure crystal's). So near a sharp resonance it can be far from the rate at that very frequency. Mass and bonds interfere, so their separate parts don't add up to the whole. A resonance here is a frequency at which one scattering channel's phase shift rises through an odd multiple of π/2, where that channel scatters as strongly as it can. It may be sharp or very broad, and is counted only if the shift goes on by at least 0.1π before it falls back. The shifts are found with the crystal's spectrum smoothed over about 0.2% of its highest frequency, so a resonance that needs a sharper feature of that spectrum, such as a flat band's edge, isn't counted. In 200 tests on coarser grids of frequencies and wavevectors, 96% gave the same result within 3%. In the others the lowest resonance moved by up to 60%, or was found on only one grid.", "The pure crystal was relaxed in each method, at 0 K and with no thermal expansion. HSE06's was relaxed in r²SCAN with the hybrid's change in the forces and stress added, as found in a supercell of 72 atoms.", "Its harmonic force constants come from moving each atom by ±0.02 Å, in r²SCAN in a supercell of 144 atoms. HSE06's and PBEsol's are those, plus the method's own difference from r²SCAN in 72 atoms. Each supercell has one k-point, away from Γ, and a cutoff of 420 eV. The dipoles' long-range part has VASP's Born charges in PBEsol, and the electronic permittivity in r²SCAN from our DFT code. It's multiplied by 1.03 in HSE06 and 0.92 in PBEsol, as fitted to their distant force constants.", "Its third- and fourth-order constants were fitted to the forces in small, randomly shaken supercells, in r²SCAN and in PBEsol. HSE06 has no fit of its own. It takes r²SCAN's, with the third order multiplied by 1.02, the ratio of the two methods' cubic forces in one shaken supercell.", "The conductivity is the lattice's alone, with three-phonon, four-phonon and natural isotope scattering, and is a mean over directions unless one is named. Relaxation times were summed over a mesh of 2,197 wavevectors, except in the three lowest branches, which our own script summed over 6,000 distinct ones that crowd towards Γ. There the three- and four-phonon rates are interpolated, with the three-phonon ones near Γ calculated on meshes two and four times as fine. For longer waves than were calculated, both are taken to fall as the square of the frequency. What the full solution of the Boltzmann equation adds to the relaxation times' result was taken from a mesh of 125 wavevectors, and the tunnelling between branches was added."], "known_error": "This method missed our pass mark against measurements at 300 K. For 11 impurities that give few free carriers, r²SCAN's added thermal resistivity is typically off by a factor of 1.6, either way, where the mark was 1.5. The worst three are off by 2.5 to 3, and the conductivity itself typically by 22%. Of 21 pairs of their samples that differ clearly, 15 are in the right order. A twelfth impurity gave no result. No oxide is in that check. It's much worse for dopants that give free carriers. For five in Si, 3C-SiC and GaN, the measured added resistivity is typically four times r²SCAN's, and can be far more, probably because the carriers' own scattering is left out. So these values aren't those of a crystal with that many free carriers. The change in the force constants is cut off beyond the nearest atoms, in every method alike. Against r²SCAN's own forces for a frozen sound wave, on ten dopants, that put the bonds' part of the scattering off by about 10% in the middle of the acoustic band, and by a typical factor of 1.5 (2.7 at worst) at the lowest frequencies tested, either way. Against published calculations of 12 defects, r²SCAN's added resistivity is within 40% for nine. For three shallow dopants it's about two to four times smaller than theirs, which we haven't explained."}, "results": {"r²SCAN": {"mean_conductivity_at_300_K_without_free_carriers_W_per_m_K": {"pure": 13.1, "1e17 per cm³": 13.1, "1e18 per cm³": 13.0, "1e19 per cm³": 12.1, "1e20 per cm³": 8.3, "1e21 per cm³": 3.74}, "defects_per_cm3_that_lower_it_by": {"a tenth": 1.4e+19, "half": 2.2e+20}, "with_1e20_defects_per_cm3": {"fall_at_300_K_percent": 37, "added_thermal_resistivity_at_300_K_m_K_per_kW": 44, "conductivity_at_300_K_with_part_of_the_scattering_W_per_m_K": {"the change of mass alone": 12.6, "the change of the bonds alone": 8.43}, "other_conductivities_W_per_m_K": {"along a, at 300 K": {"pure": 13.1, "with_defects": 8.31}, "along b, at 300 K": {"pure": 14.9, "with_defects": 9.18}, "across a and b, at 300 K": {"pure": 11.2}, "at 200 K": {"pure": 21.7, "with_defects": 11.1}, "at 400 K": {"pure": 9.51, "with_defects": 6.76}, "at 600 K": {"pure": 6.32, "with_defects": 5.05}, "with boundaries that limit free paths to 20 nm, at 300 K": {"pure": 5.41, "with_defects": 3.92}, "with boundaries that limit free paths to 100 nm, at 300 K": {"pure": 8.42, "with_defects": 5.34}, "with boundaries that limit free paths to 1000 nm, at 300 K": {"pure": 11.4, "with_defects": 6.91}}, "below_which_half_of_the_heat_is_carried_by_relaxation_times_at_300_K": {"frequency_THz": {"pure": 2.3}, "free_path_nm": {"pure": 41}}, "mean_scattering_rates_of_phonons_at_300_K_per_ns": {"1.5 THz": {"by_the_defects": 43, "by_their_mass_alone": 0.18}, "2 THz": {"by_the_defects": 92, "by_their_mass_alone": 0.73, "by_their_bonds_alone": 130, "in_the_pure_crystal": 61}, "3 THz": {"by_the_defects": 150, "by_their_mass_alone": 19, "by_their_bonds_alone": 150, "in_the_pure_crystal": 120}, "4 THz": {"by_the_defects": 170, "by_their_mass_alone": 14, "by_their_bonds_alone": 160, "in_the_pure_crystal": 180}, "6 THz": {"by_the_defects": 200, "by_their_mass_alone": 27, "by_their_bonds_alone": 190, "in_the_pure_crystal": 330}, "8 THz": {"by_the_defects": 210, "by_their_mass_alone": 42, "by_their_bonds_alone": 210, "in_the_pure_crystal": 670}}}, "lowest_resonance": {"frequency_THz": 1.7}, "the_guest's_neighbours": [{"to": "1 O", "distance_Å": 1.79, "stretching_constant_eV_per_Å2": 16.6}, {"to": "1 O", "distance_Å": 1.83, "stretching_constant_eV_per_Å2": 12.4}, {"to": "1 O", "distance_Å": 1.84, "stretching_constant_eV_per_Å2": 10.7}, {"to": "1 O", "distance_Å": 2.17, "stretching_constant_eV_per_Å2": -0.4}, {"to": "1 Hf", "distance_Å": 2.69, "stretching_constant_eV_per_Å2": 8.9}, {"to": "1 Hf", "distance_Å": 3.1, "stretching_constant_eV_per_Å2": 4.2}, {"to": "1 O", "distance_Å": 3.29, "stretching_constant_eV_per_Å2": -0.6}, {"to": "1 O", "distance_Å": 3.29, "stretching_constant_eV_per_Å2": 0.1}, {"to": "1 Hf", "distance_Å": 3.62, "stretching_constant_eV_per_Å2": 1.3}], "O's_neighbours_in_the_pure_crystal": [{"to": "1 Hf", "distance_Å": 2.03, "stretching_constant_eV_per_Å2": 7.6}, {"to": "1 Hf", "distance_Å": 2.04, "stretching_constant_eV_per_Å2": 6.7}, {"to": "1 Hf", "distance_Å": 2.13, "stretching_constant_eV_per_Å2": 3.9}, {"to": "1 O", "distance_Å": 2.52, "stretching_constant_eV_per_Å2": 4.9}, {"to": "1 O", "distance_Å": 2.56, "stretching_constant_eV_per_Å2": 4.6}], "principal_stiffnesses_against_moving_that_atom_alone_eV_per_Å2": {"As": [17.7, 24.1, 36.6], "O in the pure crystal": [5.1, 15.2, 26.8]}}, "HSE06": {"mean_conductivity_at_300_K_without_free_carriers_W_per_m_K": {"pure": 13.0, "1e17 per cm³": 13.0, "1e18 per cm³": 12.9, "1e19 per cm³": 12.1, "1e20 per cm³": 8.36, "1e21 per cm³": 3.8}, "defects_per_cm3_that_lower_it_by": {"a tenth": 1.4e+19, "half": 2.3e+20}, "with_1e20_defects_per_cm3": {"fall_at_300_K_percent": 36, "added_thermal_resistivity_at_300_K_m_K_per_kW": 43, "conductivity_at_300_K_with_part_of_the_scattering_W_per_m_K": {"the change of mass alone": 12.5, "the change of the bonds alone": 8.5}, "other_conductivities_W_per_m_K": {"along a, at 300 K": {"pure": 13.2, "with_defects": 8.46}, "along b, at 300 K": {"pure": 14.6, "with_defects": 9.05}, "across a and b, at 300 K": {"pure": 11.4, "with_defects": 7.56}, "at 200 K": {"pure": 21.7, "with_defects": 11.2}, "at 400 K": {"pure": 9.49, "with_defects": 6.79}, "at 600 K": {"pure": 6.31, "with_defects": 5.07}, "with boundaries that limit free paths to 20 nm, at 300 K": {"pure": 5.4, "with_defects": 3.91}, "with boundaries that limit free paths to 100 nm, at 300 K": {"pure": 8.4, "with_defects": 5.34}, "with boundaries that limit free paths to 1000 nm, at 300 K": {"pure": 11.3, "with_defects": 6.96}}, "below_which_half_of_the_heat_is_carried_by_relaxation_times_at_300_K": {"frequency_THz": {"pure": 2.3}, "free_path_nm": {"pure": 41}}, "mean_scattering_rates_of_phonons_at_300_K_per_ns": {"1.5 THz": {"by_the_defects": 25, "by_their_mass_alone": 0.17, "by_their_bonds_alone": 20}, "2 THz": {"by_the_defects": 120, "by_their_mass_alone": 0.68, "by_their_bonds_alone": 120, "in_the_pure_crystal": 61}, "3 THz": {"by_the_defects": 150, "by_their_mass_alone": 18, "by_their_bonds_alone": 150, "in_the_pure_crystal": 120}, "4 THz": {"by_the_defects": 170, "by_their_mass_alone": 14, "by_their_bonds_alone": 170, "in_the_pure_crystal": 190}, "6 THz": {"by_the_defects": 200, "by_their_mass_alone": 26, "by_their_bonds_alone": 200, "in_the_pure_crystal": 330}, "8 THz": {"by_the_defects": 210, "by_their_bonds_alone": 210, "in_the_pure_crystal": 670}}}, "lowest_resonance": {"frequency_THz": 1.8}, "the_guest's_neighbours": [{"to": "1 O", "distance_Å": 1.77, "stretching_constant_eV_per_Å2": 17.9}, {"to": "1 O", "distance_Å": 1.82, "stretching_constant_eV_per_Å2": 13.2}, {"to": "1 O"}, {"to": "1 O", "distance_Å": 2.06, "stretching_constant_eV_per_Å2": 0.3}, {"to": "1 Hf", "distance_Å": 2.65, "stretching_constant_eV_per_Å2": 10.5}, {"to": "1 Hf", "distance_Å": 3.12, "stretching_constant_eV_per_Å2": 4.6}, {"to": "1 O", "distance_Å": 3.26, "stretching_constant_eV_per_Å2": -0.7}, {"to": "1 O", "distance_Å": 3.36, "stretching_constant_eV_per_Å2": 0.0}, {"to": "1 Hf", "distance_Å": 3.66, "stretching_constant_eV_per_Å2": 1.3}], "O's_neighbours_in_the_pure_crystal": [{"to": "1 Hf", "distance_Å": 2.03, "stretching_constant_eV_per_Å2": 7.2}, {"to": "1 Hf", "distance_Å": 2.04, "stretching_constant_eV_per_Å2": 6.5}, {"to": "1 Hf", "distance_Å": 2.12, "stretching_constant_eV_per_Å2": 4.1}, {"to": "1 O", "distance_Å": 2.52, "stretching_constant_eV_per_Å2": 5.0}, {"to": "1 O", "distance_Å": 2.55, "stretching_constant_eV_per_Å2": 5.0}], "principal_stiffnesses_against_moving_that_atom_alone_eV_per_Å2": {"As": [18.7, 24.5, 39.4], "O in the pure crystal": [5.2, 15.7, 27.0]}}, "PBEsol": {"mean_conductivity_at_300_K_without_free_carriers_W_per_m_K": {"pure": 13.2, "1e17 per cm³": 13.2, "1e18 per cm³": 13.1, "1e19 per cm³": 12.2, "1e20 per cm³": 8.32, "1e21 per cm³": 3.77}, "defects_per_cm3_that_lower_it_by": {"a tenth": 1.4e+19, "half": 2.1e+20}, "with_1e20_defects_per_cm3": {"fall_at_300_K_percent": 37, "added_thermal_resistivity_at_300_K_m_K_per_kW": 44, "conductivity_at_300_K_with_part_of_the_scattering_W_per_m_K": {"the change of mass alone": 12.7, "the change of the bonds alone": 8.44}, "other_conductivities_W_per_m_K": {"along a, at 300 K": {"pure": 13.0, "with_defects": 8.27}, "along b, at 300 K": {"pure": 15.4, "with_defects": 9.37}, "across a and b, at 300 K": {"pure": 11.3, "with_defects": 7.33}, "at 200 K": {"pure": 22.2, "with_defects": 11.3}, "at 400 K": {"pure": 9.56, "with_defects": 6.74}, "at 600 K": {"pure": 6.33, "with_defects": 5.03}, "with boundaries that limit free paths to 20 nm, at 300 K": {"pure": 5.37, "with_defects": 3.86}, "with boundaries that limit free paths to 100 nm, at 300 K": {"pure": 8.44, "with_defects": 5.28}, "with boundaries that limit free paths to 1000 nm, at 300 K": {"pure": 11.4, "with_defects": 6.88}}, "below_which_half_of_the_heat_is_carried_by_relaxation_times_at_300_K": {"frequency_THz": {"pure": 2.3}, "free_path_nm": {"pure": 42}}, "mean_scattering_rates_of_phonons_at_300_K_per_ns": {"1.5 THz": {"by_their_mass_alone": 0.19}, "2 THz": {"by_the_defects": 92, "by_their_mass_alone": 0.82, "by_their_bonds_alone": 130, "in_the_pure_crystal": 60}, "3 THz": {"by_the_defects": 150, "by_their_mass_alone": 21, "by_their_bonds_alone": 150, "in_the_pure_crystal": 120}, "4 THz": {"by_the_defects": 160, "by_their_mass_alone": 13, "by_their_bonds_alone": 160, "in_the_pure_crystal": 180}, "6 THz": {"by_the_defects": 190, "by_their_mass_alone": 26, "by_their_bonds_alone": 190, "in_the_pure_crystal": 320}, "8 THz": {"by_the_defects": 200, "by_their_mass_alone": 45, "by_their_bonds_alone": 200, "in_the_pure_crystal": 670}}}, "lowest_resonance": {"frequency_THz": 1.7}, "the_guest's_neighbours": [{"to": "1 O", "distance_Å": 1.8, "stretching_constant_eV_per_Å2": 15.4}, {"to": "1 O", "stretching_constant_eV_per_Å2": 9.3}, {"to": "1 O"}, {"to": "1 O", "distance_Å": 2.1, "stretching_constant_eV_per_Å2": 0.6}, {"to": "1 Hf", "distance_Å": 2.67, "stretching_constant_eV_per_Å2": 9.1}, {"to": "1 Hf", "distance_Å": 3.09, "stretching_constant_eV_per_Å2": 4.1}, {"to": "1 O", "distance_Å": 3.27, "stretching_constant_eV_per_Å2": -0.6}, {"to": "1 O", "distance_Å": 3.34, "stretching_constant_eV_per_Å2": 0.0}, {"to": "1 Hf", "distance_Å": 3.62, "stretching_constant_eV_per_Å2": 1.2}], "O's_neighbours_in_the_pure_crystal": [{"to": "1 Hf", "distance_Å": 2.03, "stretching_constant_eV_per_Å2": 7.2}, {"to": "1 Hf", "distance_Å": 2.04, "stretching_constant_eV_per_Å2": 6.7}, {"to": "1 Hf", "distance_Å": 2.12, "stretching_constant_eV_per_Å2": 4.1}, {"to": "1 O", "distance_Å": 2.52, "stretching_constant_eV_per_Å2": 4.6}, {"to": "1 O", "distance_Å": 2.56, "stretching_constant_eV_per_Å2": 4.5}], "principal_stiffnesses_against_moving_that_atom_alone_eV_per_Å2": {"As": [15.1, 22.0, 33.2], "O in the pure crystal": [4.8, 14.6, 26.2]}}}, "structure": {"host": {"cell_in_Å": {"r²SCAN": {"a": 5.09, "b": 5.158, "c": 5.266, "β": 99.473}, "HSE06": {"a": 5.091, "b": 5.147, "c": 5.263, "β": 99.523}, "PBEsol": {"a": 5.075, "b": 5.156, "c": 5.243, "β": 99.625}}, "sites_in_r²SCAN": [["Hf", "4e", 0.2237, 0.0417, 0.2922], ["O", "4e", 0.0523, 0.7422, 0.5209], ["O", "4e", 0.4295, 0.1655, 0.6568]], "starting_structure": "a measured one from the Crystallography Open Database"}, "the_guest's_place_in_r²SCAN_as_fractions_of_the_cell": [0.45, 0.959, 0.951], "nearby_atoms_in_r²SCAN_in_Å_from_the_guest_with_x_along_a_and_y_in_the_plane_of_a_and_b": [["As", 0.0, 0.0, 0.0], ["O", 0.35, -0.48, 1.68], ["O", -1.66, -0.75, 0.21], ["O", 0.77, -1.55, -0.62], ["O", -0.35, 1.87, 1.06], ["Hf", 2.3, -0.06, -1.39], ["Hf", -1.73, 0.57, 2.01], ["O", 2.49, 1.4, 0.13], ["O", -1.58, -1.17, -2.27], ["Hf", -1.05, -2.71, -0.91], ["Hf", 1.54, -2.3, 1.34], ["Hf", -1.17, 2.78, -0.72], ["O", -2.69, 1.52, 0.24], ["O", 3.07, -1.09, 0.32], ["O", 1.17, -0.57, -3.03], ["O", -1.83, 1.49, -2.3], ["O", -0.27, -3.16, 1.05], ["Hf", -3.22, 0.06, -1.31]]}, "notes": {"on all the methods": ["These values are for this defect alone, spread at random, with no clusters or precipitates. The higher concentrations may be far more than the crystal can dissolve.", "A charged defect comes with free carriers or with other defects that balance its charge, and their own scattering is left out, as is any heat that carriers conduct. For a shallow dopant, the free carriers can scatter more than the dopant does.", "The charge's pull on the ions is included only within the supercell. In 16 tests in r²SCAN, carrying it on to 11 Å by Coulomb's law typically raised the added resistivity by about 10% (from −4 to +21%), so it's probably a little low here, unless other charges screen that pull. The rates at the lowest frequencies typically rose by half, and at most nearly threefold, while some others fell. In 56 more tests it moved the lowest resonance by over 10% in about a tenth, and at most by a factor of two.", "In r²SCAN the guest has moved 1.9 Å off the site of the O that it replaces, so it isn't a plain substitution, and is more like an interstitial beside a vacancy.", "Spin–orbit coupling is left out.", "In r²SCAN, the added resistivity at 1e20 per cm³ changes by 0.92% without the finest mesh of wavevectors, by relaxation times, and by 0.24% if the second neighbours' own force constants come from the strain alone.", "One of the pure crystal's shear moduli can be found from its long waves in two ways, which elasticity requires to agree. As speeds of sound, they differ by 9% in r²SCAN, probably from errors in the supercell's most distant force constants. ", "The fit of r²SCAN's third-order constants leaves 9.4% of the cubic forces unexplained, against 3 to 6% in most of our crystals, so the pure crystal's scattering is less sure.", "The pure crystal's own force constants and scattering rates were calculated once beforehand, in 731 core-hours, which the runs below leave out.", "VASP prints its BRMIX warning once in a charged cell's first, rough run, since that starts from neutral atoms' density. That one is harmless."]}, "run_times": ["r²SCAN relaxation in VASP, 2 runs (72 atoms): 206 to 1,049 s each on 16 vCPUs (Intel Xeon).", "r²SCAN force constants in VASP, 6 runs (72 atoms): 1,209 to 2,875 s each on 16 vCPUs (AMD EPYC, Intel Xeon).", "the change in the force constants, and the supercell's stability, 5 runs: 1 to 3 s each on 4 vCPUs (AMD EPYC, Intel Xeon).", "r²SCAN relaxation in VASP, 3 runs (144 atoms): 447 to 1,681 s each on 32 vCPUs (AMD EPYC).", "r²SCAN force constants in VASP, 17 runs (144 atoms): 576 to 4,262 s each on 32 vCPUs (AMD EPYC, Intel Xeon).", "the T-matrix, and the Boltzmann equation in phono3py, 3 runs: 249 to 329 s each on 16 vCPUs (AMD EPYC, Intel Xeon).", "the scattering's phase shifts, for any resonances, 3 runs: 92 to 96 s each on 16 vCPUs (Intel Xeon).", "HSE06 relaxation in VASP, 2 runs (72 atoms): 1,635 to 1,828 s each on 16 vCPUs (AMD EPYC).", "HSE06 force constants in VASP, 26 runs (72 atoms): 1,736 to 3,794 s each on 16 vCPUs (AMD EPYC, Intel Xeon).", "PBEsol relaxation in VASP (72 atoms): 374 s on 16 vCPUs (Intel Xeon).", "PBEsol force constants in VASP, 2 runs (72 atoms): 2,259 to 2,458 s each on 16 vCPUs (AMD EPYC)."]}